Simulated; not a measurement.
{"formula": "Eu2SiS4", "space_group": "P2_1/m", "property": "electric field gradients and quadrupole couplings", "method": {"name": "r²SCAN", "program": "dft", "known_error": "In our tests on 74 crystals, none a known magnet or with a U, 83 quadrupole couplings lay typically 10% from the measured ones, but small ones can be far off, and in four salts with nearly degenerate d orbitals Fe's Mössbauer splittings were mostly 1.6 to 3 times too large."}, "notes": ["The gradients are for atoms at rest. Vzz is the tensor's principal value of largest size. A coupling is the size of eQVzz/h, for the isotope's tabulated quadrupole moment Q (Stone, IAEA, INDC(NDS)-0833, 2021). A site's number counts its element's sites in the structure's order.", "Spin–orbit coupling is left out, which can move the gradients at and beside Eu. In our tests it moved some heavy elements' by next to nothing, and Bi's in Bi₂Se₃ by over half.", "We haven't compared a gradient at Eu with measurement, so the known error doesn't cover it.", "The gradients are those of the magnetic state, whose order, uneven filling of the orbitals or slight distortion can give a site a gradient or an asymmetry that the structure's symmetry forbids. Where it makes a site's atoms differ, the largest is given. An NQR line leaves out the hyperfine field of that order, which would split it.", "The remaining notes are on the crystal's structure and ground state.", "r²SCAN can make the volume of a compound of divalent Eu 5% too small.", "r²SCAN puts europium's filled 4f states too high, so the real gap may be much wider than r²SCAN's.", "r²SCAN can choose the wrong magnetic order, or give one to a crystal that really has none."], "values": {"sites": {"Eu1": {"Vzz_1e21_V_per_m2": -9.57, "asymmetry": 0.54, "isotope": "151Eu", "quadrupole_coupling_size_MHz": 209, "highest_NQR_line_MHz": 59.6}, "Eu2": {"Vzz_1e21_V_per_m2": -5.67, "asymmetry": 0.35, "isotope": "151Eu", "quadrupole_coupling_size_MHz": 124, "highest_NQR_line_MHz": 36.3}, "Si": {"Vzz_1e21_V_per_m2": -0.25, "asymmetry": 0.67}, "S1": {"Vzz_1e21_V_per_m2": 10.0, "asymmetry": 0.3, "Vzz_axis": "towards a neighbouring Si", "isotope": "33S", "quadrupole_coupling_size_MHz": 16.8, "highest_NQR_line_MHz": 8.54}, "S2": {"Vzz_1e21_V_per_m2": 10.2, "asymmetry": 0.1, "Vzz_axis": "towards a neighbouring Si", "isotope": "33S", "quadrupole_coupling_size_MHz": 17.2, "highest_NQR_line_MHz": 8.61}, "S3": {"Vzz_1e21_V_per_m2": 8.47, "asymmetry": 0.07, "Vzz_axis": "towards a neighbouring Si", "isotope": "33S", "quadrupole_coupling_size_MHz": 14.2, "highest_NQR_line_MHz": 7.11}}}, "structure": {"cell": {"a": 6.547, "b": 6.584, "c": 8.09, "beta": 108.09}, "sites": [["Eu", "2e", 0.2175, 0.25, 0.0503], ["Eu", "2e", 0.2713, 0.25, 0.5693], ["Si", "2e", 0.7762, 0.25, 0.2012], ["S", "2e", 0.5821, 0.25, 0.3685], ["S", "2e", 0.6067, 0.25, 0.9317], ["S", "4f", 0.009, -0.0003, 0.7391]], "relaxed_in": "r²SCAN", "starting_structure": "a measured one from the Crystallography Open Database"}, "ground_state": {"method": "r²SCAN", "program": "dft", "energy_above_hull_meV_per_atom": 0, "magnetic_order": "ferromagnetic"}, "notes_on_the_results": {"notes": ["By Löwdin's projections, S1's p orbital along the axis of Vzz holds 1.38 electrons, and the two across it 1.68 each on average; S2's p orbital along the axis of Vzz holds 1.37 electrons, and the two across it 1.68 each on average; S3's p orbital along the axis of Vzz holds 1.38 electrons, and the two across it 1.64 each on average. These counts move charge from anions to cations, so they compare only between sites with like neighbours, and to about 0.03 electron. In our tests such counts followed large changes of a gradient, but not always those of about 10%."]}, "run_times": {"this_property": ["r²SCAN single point with electric field gradients (14 atoms, 120 k-points, spin-polarised): 36 s on 16 vCPUs (AMD EPYC).", "r²SCAN single point (14 atoms, 120 k-points, spin-polarised): 47 s on 16 vCPUs (AMD EPYC).", "Together these used 22 vCPU-minutes."]}}